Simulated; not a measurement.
{"formula": "BaMnIrAs2", "space_group": "I-4m2", "property": "relaxed structure and formation energy", "method": {"name": "r²SCAN", "program": "dft", "known_error": "On magnetic metals in our tests, it missed measured formation enthalpies by 0.08 eV per atom and volumes by 2% on average. Its competing phases and elements may have used any of our builds. Put on one zero, their energies agreed within 0.13 meV per atom in nine of ten, but about one magnetic run in fifty ended in another state."}, "notes": ["A learned potential took the relaxation's first steps, and DFT finished it. No distortion of lower symmetry was looked for, except any that an order of spins or orbitals brings, so the crystal may be unstable against one.", "The values with spin–orbit coupling rest on a further run, with no atom moved and the spins started along c. All the others leave it out.", "The hull is built from a list of measured and predicted phases of these elements, in the same method. Most of those were relaxed by a learned potential and then loosely by DFT, which in a few left the potential's cell as it was.", "In our tests the cohesive energies of 22 transition metals missed by 0.4 eV per atom on average, and a compound carries its elements' errors in proportion.", "The states at the Fermi level are averaged over about 0.1 eV.", "Our list of phases has no other structure of this formula, so none was compared.", "r²SCAN can give a metal moments that are too large, or that the real one lacks, and can choose the wrong order."], "caution": "Some of these results are doubtful; see the notes after them.", "values": {"formation_energy_eV_per_atom": -0.799, "energy_above_hull_meV_per_atom": 74, "cohesive_energy_eV_per_atom": 4.42, "band_gap_eV": 0.0, "states_at_fermi_level_per_eV_per_atom": 0.43, "unenhanced_sommerfeld_coefficient_mJ_per_K2_per_mol_of_atoms": 1.02, "density_g_per_cm3": 8.21, "volume_Å3_per_atom": 21.6, "magnetic_order": "antiferromagnetic", "kind_of_order_is_decided_in_this_method": true, "net_moment_μB_per_formula_unit": 0.0, "formation_energy_with_spin_orbit_eV_per_atom": -0.794, "band_gap_with_spin_orbit_eV": 0.0, "states_at_fermi_level_with_spin_orbit_per_eV_per_atom": 0.46, "dimensions_of_bonding": 3, "is_polar": false, "nearest_neighbours_Å": {"Ir–As": 2.49, "Mn–As": 2.49, "Ba–As": 3.41}, "neighbours": {"Ba": "8 As at 3.41 Å [BaAs₈ cube]", "Mn": "4 As at 2.49 Å and 4 Ir at 2.85 Å [MnAs₄ tetrahedron]", "Ir": "4 As at 2.49 Å and 4 Mn at 2.85 Å [IrAs₄ tetrahedron]", "As": "2 Mn at 2.49 Å, 2 Ir at 2.49 Å and 4 Ba at 3.41 Å"}, "shortest_distances_of_other_pairs_Å": {"Ba–Mn": 3.88, "Ba–Ir": 3.88}, "lowest_mixture_of_other_formulas": [{"formula": "BaIr2As2", "space_group": "I4/mmm", "share_of_atoms": 0.5, "formation_energy_eV_per_atom": -0.754, "structure_is_by_analogy": true}, {"formula": "BaMn2As2", "space_group": "I4/mmm", "share_of_atoms": 0.5, "formation_energy_eV_per_atom": -0.992, "structure_is_from": "the Materials Project"}], "energy_above_that_mixture_meV_per_atom": 74}, "structure": {"cell": {"a": 4.035, "c": 13.265}, "sites": [["Ba", "2a", 0, 0, 0], ["Mn", "2c", 0, 0.5, 0.25], ["Ir", "2d", 0, 0.5, 0.75], ["As", "4e", 0, 0, 0.3599]], "relaxed_in": "r²SCAN", "before_relaxation": {"source": "a calculated one from the Open Quantum Materials Database", "space_group": "I-4m2", "cell": {"a": 4.118, "c": 12.458}, "sites": [["Ba", "2a", 0, 0, 0], ["Mn", "2c", 0, 0.5, 0.25], ["Ir", "2d", 0, 0.5, 0.75], ["As", "4e", 0, 0, 0.3515]]}}, "notes_on_the_results": {"notes": ["Through its 8 As, Ba shares faces with 4 Ba, edges with 4 Ba, 4 Mn and 4 Ir, and corners with 8 Mn and 8 Ir. Through its 4 As, Mn shares edges with 4 Ba and 4 Ir, and corners with 8 Ba and 4 Mn (Mn–As–Mn 108°). Through its 4 As, Ir shares edges with 4 Ba and 4 Mn, and corners with 8 Ba and 4 Ir (Ir–As–Ir 108°).", "The formation energy is relative to bcc Ba, antiferromagnetic δ-Mn (lower in r²SCAN than its usual form), fcc Ir and black As (not its usual form).", "In its magnetic order, a distortion shifts atoms by up to 0.02 Å, which is averaged out in the structure that is given."]}, "run_times": {"relaxation_and_ground_state": ["The learned potential PET-OMat, first guess at the structure, which DFT may not use (5 atoms): 13 s on 4 vCPUs (AMD EPYC).", "r²SCAN single point, 5 runs (spin-polarised): from 9 s (5 atoms, 288 k-points, light settings) to 26 s (5 atoms, 800 k-points) on 4 vCPUs, summing to 83 s.", "r²SCAN single point, 3 runs (10 atoms, spin-polarised): from 8 s (144 k-points, light settings) to 33 s (432 k-points) on 16 vCPUs, summing to 61 s.", "r²SCAN relaxation (5 atoms, 400 k-points, spin-polarised, 5 steps): 41 s on 4 vCPUs (Intel Xeon).", "r²SCAN relaxation (10 atoms, 200 k-points, spin-polarised, 5 steps): 29 s on 16 vCPUs (Intel Xeon).", "r²SCAN single point with band energies (10 atoms, 432 k-points, bands at 282 k-points, spin-polarised): 2.2 min on 16 vCPUs (Intel Xeon).", "r²SCAN single point with density of states (10 atoms, 108 k-points, 864-point k-mesh for the density of states, spin-polarised): 57 s on 16 vCPUs (Intel Xeon).", "r²SCAN+SOC single point with density of states (10 atoms, 108 k-points, 864-point k-mesh for the density of states): 55 s on 16 vCPUs (AMD EPYC).", "Together these used 98 vCPU-minutes."]}}